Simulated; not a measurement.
{"formula": "AgAu5Al", "space_group": "P4/mmm", "property": "plasma frequency and Fermi velocity", "method": {"name": "r²SCAN", "program": "The DFT code and BoltzTraP2 26.3.1", "known_error": "In our tests on 28 metals, its plasma frequencies missed the measured ones by 13% in the median and were mostly too high, most of all in the magnets Fe and FeSn, at 1.7 and 2.6 times the measured."}, "notes": ["BoltzTraP2 interpolated the bands from 1008 irreducible k-points. The sums over the Fermi surface are at 300 K, without spin–orbit coupling. The plasma frequency is Drude's, unscreened. All electrons are taken to have one mean free path λ, which isn't calculated. Correlations that make electrons heavier are left out."], "structure": {"cell": {"a": 4.182, "c": 7.15}, "sites": [["Ag", "1a", 0, 0, 0], ["Au", "1c", 0.5, 0.5, 0], ["Au", "4i", 0, 0.5, 0.287], ["Al", "1d", 0.5, 0.5, 0.5]], "relaxed_in": "r²SCAN", "starting_structure": "a calculated one from the Alexandria database"}, "values": {"plasma_frequency_eV": 7.26, "rms_fermi_velocity_1e5_m_per_s": 11.6, "resistivity_times_mean_free_path_1e-16_ohm_m2": 11.3, "lowest_plasma_frequency_eV": 7.23, "highest_plasma_frequency_eV": 7.3, "resistivity_times_mean_free_path_along_best_axis_1e-16_ohm_m2": 11.3, "resistivity_times_mean_free_path_along_worst_axis_1e-16_ohm_m2": 11.4}, "ground_state": {"method": "r²SCAN", "program": "dft", "energy_above_hull_meV_per_atom": 2, "magnetic_order": "none"}, "notes_on_the_results": {"notes": ["The plasma frequency is 7.23 eV in the ab plane and 7.30 along c, with a root mean square of 7.26. On their own k-mesh, these sums have 0.27 states per eV and atom at the Fermi level.", "The resistivity times λ is 11.4 × 10⁻¹⁶ Ω m² in the ab plane and 11.3 along c, with a harmonic mean of 11.3."]}, "run_times": {"this_property": ["r²SCAN single point with band energies, 2 runs (7 atoms, 384 k-points): 16 s (bands at 72 k-points) and 16 s (bands at 165 k-points) on 4 vCPUs (AMD EPYC).", "r²SCAN single point with band energies, 5 runs (7 atoms, 384 k-points): from 12 s (bands at 390 k-points) to 13 s (bands at 320 k-points) on 16 vCPUs (AMD EPYC), summing to 64 s.", "BoltzTraP2, band interpolation and Boltzmann transport, 4 runs (7 atoms, 5 bands): from 13 s (165 irreducible k-points) to 24 s (1,008 irreducible k-points) on 4 vCPUs (AMD EPYC), summing to 66 s.", "Together these used 24 vCPU-minutes."]}}